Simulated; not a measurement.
{"formula": "Ta6Nb5W", "space_group": "Immm", "property": "optical response and colour of a metal", "method": {"name": "r²SCAN", "program": "dft", "known_error": "In our tests on 21 metals, its reflectance near 633 nm missed the measured one by 4 percentage points in the median, but by 19 to 28 in copper, TiN and AuAl₂, and in an earlier test by 38 in VN."}, "notes": ["The spectrum is that of independent particles, without local fields or spin–orbit coupling. The free electrons' damping isn't calculated, but taken as 0.1 eV. The transitions between bands are smeared by 0.1 eV, and their lifetimes, which would smooth peaks and dips, are left out.", "A reflectance is a flat surface's at normal incidence, and the colour is that of its mirror reflection in daylight. They and ε are means over polarisations. The film is free-standing and has that mean ε, and the sunlight is AM1.5G. The sphere is far smaller than the wavelength, and a value for a range is a mean over photon energy. The dip is the lowest clear local minimum from 390 to 750 nm, and its place is only rough.", "The lowest plasmon is taken as the first energy at which ε₁ rises through zero with an ε₂ under 2, or under 5 if that zero is sharp. The strongest peak of energy loss can lie far higher. Over 8 eV ε₁ often grazes zero, so the plasmon can be many eV wide, and another zero could have counted. Its energy hasn't been tested against measurement."], "values": {"unscreened_plasma_energy_of_free_electrons_eV": 7.44, "least_unscreened_plasma_energy_over_polarisations_eV": 6.8, "polarisation_of_plasmon_and_onset": "along b", "lowest_plasmon_eV": 14.09, "interband_onset_eV": null, "reflectance_percent": {"450 nm": 49, "550 nm": 45, "633 nm": 50, "650 nm": 52}, "permittivity_at_633_nm": {"ε1": -2.4, "ε2": 12}, "dip_in_reflectance": {"wavelength_nm": 560, "reflectance_percent": 45}, "interband_ε2": {"0.5 eV": 40, "0.75 eV": 13, "1 eV": 8.4, "1.25 eV": 8.4, "1.5 eV": 9.8, "2 eV": 11, "3 eV": 18, "5 eV": 22}, "plasmonic_quality_−ε1/ε2_at_633_nm": 0.2, "colour_CIELAB": {"L*": 74, "a*": 3, "b*": -3, "C*": 4}, "sunlight_absorbed_by_an_opaque_piece_percent": 32, "daylight_through_a_10_nm_film_percent": 31, "width_of_hyperbolic_range_eV": 0.0, "absorption_of_a_small_sphere_in_water_um2_per_um3": {"400 to 700 nm": 15, "700 to 1350 nm": 4.8}, "mean_interband_ε2_from_800_to_2500_nm": 13}, "structure": {"cell": {"a": 4.653, "b": 6.576, "c": 13.975}, "sites": [["Ta", "4g", 0, 0.2558, 0], ["Ta", "8l", 0, 0.247, 0.336], ["Nb", "2b", 0, 0.5, 0.5], ["Nb", "4i", 0, 0, 0.166], ["Nb", "4j", 0.5, 0, 0.3323], ["W", "2c", 0.5, 0.5, 0]], "relaxed_in": "r²SCAN", "starting_structure": "a calculated one from the Alexandria database"}, "ground_state": {"method": "r²SCAN", "program": "dft", "energy_above_hull_meV_per_atom": 14, "magnetic_order": "none"}, "notes_on_the_results": {"notes": ["The free electrons' plasma energy is 7.44 eV (6.8 along a, 8.1 along b and 7.4 along c). The plasmon is given for light polarised along b, where the crystal conducts best. That polarisation's ε₁ first rises through zero at 2.08 eV, but with an ε₂ of 13 that is too damped to count as a plasmon. The lowest zero that is sharp, or has little loss, is the plasmon at 14.09 eV.", "Up to 8 eV, the mean ε₂ of the transitions between bands has local peaks of 18 at 3.0 eV and 23 at 5.0 eV. For light polarised along b, the ε₂ of the transitions between bands is already over 1 at 0.3 eV, the lowest energy that is looked at, so no onset is given. A clear window, in which it stays under 1 just above the plasmon, is looked for only where the plasmon lies under 5 eV.", "Between 0.5 and 5 eV, a small sphere of it in water absorbs with its most prominent peak at 4.04 eV, where its cross-section for each volume is 29 μm² per μm³ and ε is 1.7 + 13i for the polarisation that absorbs most. The sphere's plasmon needs ε₁ near −3.5 and a small ε₂.", "From 3.27 eV to 3.33 eV, ε₁ is negative for one polarisation and positive for another. But to count as hyperbolic it has to be larger in size than ε₂ in both, and no such range is 0.05 eV wide. Within that stretch it comes nearest at 3.30 eV, where ε is 0.04 + 17i along a, −0.21 + 18i along b and 0.25 + 18i along c."]}, "run_times": {"this_property": ["r²SCAN single point with independent-particle optics (12 atoms, 320 k-points, 160-point k-mesh for the optics, 207 bands, k·p interpolation between the k-points): 4.3 min on 4 vCPUs (AMD EPYC)."]}}